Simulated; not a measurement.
{"formula": "CaPd6Au6", "space_group": "Immm", "property": "electric field gradients and quadrupole couplings", "method": {"name": "r²SCAN", "program": "our DFT code", "known_error": "These runs use's own PAW data, which differ from the ground state's."}, "notes": ["The gradients are for atoms at rest. Vzz is the tensor's principal value of largest size. A coupling is the size of eQVzz/h, for the isotope's tabulated quadrupole moment Q (Stone, IAEA, INDC(NDS)-0833, 2021). A site's number counts its element's sites in the structure's order.", "Spin–orbit coupling is left out, which can move the gradients at and beside Au. In our tests it moved some heavy elements' by next to nothing, and Bi's in Bi₂Se₃ by over half."], "caution": "Some of these results are doubtful; see the notes after them.", "values": {"sites": {"Ca": {"Vzz_1e21_V_per_m2": -0.21, "asymmetry": 0.44, "isotope": "43Ca", "quadrupole_coupling_size_MHz": 0.209, "highest_NQR_line_MHz": 0.044}, "Pd1": {"Vzz_1e21_V_per_m2": 3.27, "asymmetry": 0.24, "isotope": "105Pd", "quadrupole_coupling_size_MHz": 52.1, "highest_NQR_line_MHz": 15.5}, "Pd2": {"Vzz_1e21_V_per_m2": 3.83, "asymmetry": 0.28, "isotope": "105Pd", "quadrupole_coupling_size_MHz": 61.1, "highest_NQR_line_MHz": 18.0}, "Au1": {"Vzz_1e21_V_per_m2": 15.1, "asymmetry": 0.18, "Vzz_axis": "along b (along its bonds to Au and Ca)", "isotope": "197Au", "quadrupole_coupling_size_MHz": 200, "highest_NQR_line_MHz": 100}, "Au2": {"Vzz_1e21_V_per_m2": -13.3, "asymmetry": 0.22, "Vzz_axis": "along b", "isotope": "197Au", "quadrupole_coupling_size_MHz": 177, "highest_NQR_line_MHz": 89.0}, "Au3": {"Vzz_1e21_V_per_m2": -17.4, "asymmetry": 0.08, "Vzz_axis": "along b", "isotope": "197Au", "quadrupole_coupling_size_MHz": 231, "highest_NQR_line_MHz": 115}}}, "structure": {"cell": {"a": 5.383, "b": 9.192, "c": 9.253}, "sites": [["Ca", "2a", 0, 0, 0], ["Pd", "4h", 0, 0.2669, 0.5], ["Pd", "8k", 0.25, 0.25, 0.25], ["Au", "4g", 0, 0.3369, 0], ["Au", "4i", 0, 0, 0.3458], ["Au", "4j", 0.5, 0, 0.197]], "relaxed_in": "r²SCAN", "starting_structure": "a calculated one from the Alexandria database"}, "ground_state": {"method": "r²SCAN", "program": "our DFT code", "energy_above_hull_meV_per_atom": 41, "magnetic_order": "none"}, "notes_on_the_results": {"notes": ["By Löwdin's projections in our DFT code, Au1's d orbitals hold 9.76 electrons, and dxy + dx²−y² − (dxz + dyz)/2 − dz² is −0.04, with z along the axis of Vzz; Au2's d orbitals hold 9.76 electrons, and dxy + dx²−y² − (dxz + dyz)/2 − dz² is +0.05, with z along the axis of Vzz; Au3's d orbitals hold 9.74 electrons, and dxy + dx²−y² − (dxz + dyz)/2 − dz² is +0.05, with z along the axis of Vzz. These counts move charge from anions to cations, so they compare only between sites with like neighbours, and to about 0.03 electron. A positive imbalance makes Vzz more positive, but uneven p orbitals, which aren't counted, often outweigh it.", "The gradient at Pd1 and Pd2 is what is left of large parts that cancel. In our repeats of gradients over 0.3 × 10²¹ V/m² that passed our other checks, our DFT code's and VASP's sizes differed by over a quarter at 3 of 36 sites of Pd.", "The gradient at Au1, Au2 and Au3 is less sure than the known error says. Those of linear gold(I) were 11 to 38% too small, and those of square-planar gold(III) up to 1.9 mm/s off, most of all where the measured one is near zero.", "At Ca, Pd1 and Pd2, a coarser mesh of k-points may change the gradient by up to a quarter, or by 0.04 × 10²¹ V/m² where it is small."]}, "run_times": {"this_property": ["Our DFT code, r²SCAN single point with electric field gradients (13 atoms, 864 k-points): 1.7 min on 4 vCPUs (Intel Xeon).", "Our DFT code, r²SCAN single point with electric field gradients on a coarser k-mesh as a check (13 atoms, 384 k-points): 78 s on 4 vCPUs (Intel Xeon).", "Our DFT code, r²SCAN single point (13 atoms, 384 k-points): 21 s on 16 vCPUs (Intel Xeon).", "Together these used 18 vCPU-minutes."]}}